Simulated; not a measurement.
{"formula": "Mn2GeS4", "space_group": "Pnma", "property": "magnetic ground state among collinear orders", "method": {"name": "r²SCAN", "program": "dft", "known_error": "On insulators without a U in our tests, it told rightly whether a magnet has a net moment or is an antiferromagnet in 124 of 135, missed measured ordered moments by 0.4 μB on average, and gave an order to 9 of 22 that really have none. Its competing phases and elements may have used one too. Put on one zero, their energies agreed within 0.13 meV per atom in nine of ten, but about one magnetic run in fifty ended in another state."}, "notes": ["The moments are spins alone, and a site's is that within a sphere whose radius is about 0.4 of its atom's shortest bond.", "A label such as Mn1 counts that element's sites, in the structure's order."], "caution": "Some of these results are doubtful; see the notes after them.", "structure": {"cell": {"a": 12.717, "b": 7.403, "c": 6.021}, "sites": [["Mn", "4a", 0, 0, 0], ["Mn", "4c", 0.2287, 0.25, 0.4933], ["Ge", "4c", 0.4105, 0.25, 0.9146], ["S", "4c", 0.0702, 0.25, 0.7426], ["S", "4c", 0.4073, 0.25, 0.2789], ["S", "8d", 0.1677, 0.5157, 0.2495]], "relaxed_in": "r²SCAN", "starting_structure": "a calculated one from the Materials Project"}, "values": {"magnetic_order": "antiferromagnetic", "kind_of_order_is_decided_in_this_method": true, "net_moment_μB_per_formula_unit": 0.0, "site_moments_μB": {"Mn1": [4.34, -4.34], "Mn2": [4.31, -4.31], "S1": [0.03, -0.03], "S2": [0.06, -0.06]}, "list_of_orders": [{"order": "the ground state's order (spins opposed in none of the Mn1–Mn1 pairs at 3.73 Å, none of the Mn1–Mn2 pairs at 3.92 Å, all at 4.59 Å, all of the Mn2–Mn2 pairs at 4.82 Å, all of the Mn1–Mn1 pairs at 7.07 Å and none at 7.09 Å)", "energy_meV_per_magnetic_atom": -61}, {"order": "spins opposed in half of the Mn1–Mn1 pairs at 3.73 Å, 1/4 of the Mn1–Mn2 pairs at 3.92 Å, 3/4 at 4.59 Å, all of the Mn2–Mn2 pairs at 4.82 Å, half of the Mn1–Mn1 pairs at 7.07 Å and half at 7.09 Å", "energy_meV_per_magnetic_atom": -54}, {"order": "spins opposed in none of the Mn1–Mn1 pairs at 3.73 Å, all of the Mn1–Mn2 pairs at 3.92 Å, all at 4.59 Å, none of the Mn2–Mn2 pairs at 4.82 Å, none of the Mn1–Mn1 pairs at 7.07 Å and none at 7.09 Å", "energy_meV_per_magnetic_atom": -52}, {"order": "spins opposed in all of the Mn1–Mn1 pairs at 3.73 Å, half of the Mn1–Mn2 pairs at 3.92 Å, half at 4.59 Å, all of the Mn2–Mn2 pairs at 4.82 Å, none of the Mn1–Mn1 pairs at 7.07 Å and all at 7.09 Å", "energy_meV_per_magnetic_atom": -51}, {"order": "parallel spins", "energy_meV_per_magnetic_atom": 0}]}, "ground_state": {"method": "r²SCAN", "program": "dft", "energy_above_hull_meV_per_atom": 0}, "notes_on_the_results": {"notes": ["By their coarse meshes of k-points, the list's energies can be several meV off.", "Spins are parallel out to 3.92 Å, and opposed in all of the Mn1–Mn2 pairs at 4.55 Å and in all at 4.60 Å. The spins form alternating (001) layers, 3.0 Å apart.", "This is the lowest state found from 37 collinear starts. The list's distances and energies, per Mn, are from rougher runs with fewer k-points, on the structure relaxed from parallel spins. With the two compared states relaxed and with the full k-points, this state lies 65 meV per Mn below parallel spins. The list leaves out further states, from −50 up.", "Without a U, the gap in r²SCAN of a compound with moments on an open d shell can be several times too narrow."]}}